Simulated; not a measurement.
{"formula": "TaNbSb4", "space_group": "Cm", "property": "Mössbauer parameters", "of": {"nucleus": "121Sb"}, "method": {"name": "r²SCAN", "program": "dft", "known_error": "In our tests its isomer shifts missed 16 measured ones by 0.5 mm/s on average, and its quadrupole couplings missed 83 measured ones of various elements, three of them Sb's, by 10% in the median."}, "notes": ["The parameters are for atoms at rest. Velocities are for the γ ray of 37.13 keV. The coupling is eQVzz, for the ground level's tabulated quadrupole moment Q of −543 mb (Stone, IAEA, INDC(NDS)-0833, 2021). A site's number counts its element's sites in the structure's order.", "The isomer shift is against InSb, from the density at the nucleus by a straight line that is fitted to the measured shifts of 16 sites. In our tests that line put InSb itself at +0.47 mm/s, and not at zero. How well it ranks similar crystals hasn't been tested.", "Spin–orbit coupling is left out, which can move the gradients at and beside Ta and Sb. In our tests it moved some heavy elements' by next to nothing, and Bi's in Bi₂Se₃ by over half.", "Where the asymmetry is near 1, the signs and Vzz's axis say little."], "structure": {"cell": {"a": 10.278, "b": 3.683, "c": 8.379, "beta": 120.27}, "sites": [["Ta", "2a", 0, 0, 0], ["Nb", "2a", 0.303, 0, 0.3801], ["Sb", "2a", 0.0031, 0, 0.6558], ["Sb", "2a", 0.3003, 0, 0.7257], ["Sb", "2a", 0.5562, 0, 0.2995], ["Sb", "2a", 0.7469, 0, 0.0803]], "relaxed_in": "r²SCAN", "starting_structure": "a calculated one from the Open Quantum Materials Database"}, "values": {"sites": {"Sb1": {"isomer_shift_mm_per_s": -0.02, "quadrupole_coupling_mm_per_s": 9.67, "Vzz_1e21_V_per_m2": -22.1, "asymmetry": 0.65, "Vzz_axis": "at 79° to its shortest bond (to Sb)"}, "Sb2": {"isomer_shift_mm_per_s": 0.08, "quadrupole_coupling_mm_per_s": 8.95, "Vzz_1e21_V_per_m2": -20.4, "asymmetry": 0.86, "Vzz_axis": "at 77° to its shortest bond (to Sb)"}, "Sb3": {"isomer_shift_mm_per_s": 0.43, "quadrupole_coupling_mm_per_s": 3.61, "Vzz_1e21_V_per_m2": -8.24, "asymmetry": 0.56, "Vzz_axis": "at 46° to its shortest bond (to Ta)"}, "Sb4": {"isomer_shift_mm_per_s": 0.48, "quadrupole_coupling_mm_per_s": 3.39, "Vzz_1e21_V_per_m2": -7.72, "asymmetry": 0.53, "Vzz_axis": "at 48° to its shortest bond (to Nb)"}}, "mean_isomer_shift_mm_per_s": 0.24}, "ground_state": {"method": "r²SCAN", "program": "dft", "energy_above_hull_meV_per_atom": 0, "magnetic_order": "none"}, "notes_on_the_results": {"notes": ["By Löwdin's projections, Sb1's valence shell holds 1.60 s and 3.31 p electrons, of which the p orbital along the axis of Vzz holds 1.25 electrons, and the two across it 1.03 each on average; Sb2's valence shell holds 1.60 s and 3.34 p electrons, of which the p orbital along the axis of Vzz holds 1.25 electrons, and the two across it 1.04 each on average; Sb3's valence shell holds 1.60 s and 3.42 p electrons, of which the p orbital along the axis of Vzz holds 1.20 electrons, and the two across it 1.11 each on average. These counts move charge from anions to cations, so they compare only between sites with like neighbours, and to about 0.03 electron. In our tests such counts followed large changes of a gradient, but not always those of about 10%. In a few test crystals an s electron was worth about −19 mm/s of shift, and a p electron +1."]}, "run_times": {"this_property": ["r²SCAN single point with electric field gradients, 2 runs (6 atoms): 23 s (1,470 k-points) and 36 s (3,072 k-points) on 16 vCPUs (AMD EPYC).", "r²SCAN single point (6 atoms, 756 k-points): 64 s on 4 vCPUs (AMD EPYC).", "Together these used 20 vCPU-minutes."]}}